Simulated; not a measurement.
{"property": "binding of a point defect to a dislocation", "host": "GaAs", "host_structure": "zinc-blende", "dislocation": "perfect 60° dislocation", "burgers_vector": "1/2⟨110⟩, 4.01 Å long", "line": "⟨110⟩", "glide_plane": "{111}", "core": "Ga core", "form": "glide set, with a 5/7 ring and a single period (rings as seen along the line)", "defect": "Cu in place of Ga", "series": ["Substitutes for Ga, and its vacancy, at the perfect 60° dislocation (Ga core) in GaAs, by defect", "Cu in place of Ga at the dislocations of GaAs, by dislocation"], "definition": "The defect's energy in the perfect crystal less that at its best place found at the core, each over the same cell without it, so that a positive value means attraction. The defect is defined by the atoms added and removed, and may take any shape. The main value has the Fermi level at the middle of each method's own gap, and on each side the charge that HSE06 makes stable there, among those found. The cores' own bands keep their filling.", "cell": "A periodic cell of 576 atoms, 16.0 Å long along the line, has two straight dislocations of opposite sign. Each lies 20 Å from the nearest other, and the cell was strained to cancel its mean stress, except along the line. They were begun undissociated, and the cell is too small for widely split partials. The two cores are chemically unlike, and can carry opposite charges, which shifts each one's electrostatic potential. One dislocation takes the defect.", "method": "Plane-wave PAW DFT in our DFT code, at 0 K, with no vibrations or spin–orbit coupling. Every run has a cutoff of 330 eV (the middle of its fade, and below the program's default for many elements), with our DFT code's larger frozen core for As, and Gaussian smearing of 0.01 eV. r²SCAN relaxed the structures, at its own lattice. The values in HSE06 and a dielectric-dependent r²SCAN hybrid (8.6% exact exchange, which is 1/ε∞ in r²SCAN) are single points on those. Each supercell's energy follows our DFT code's search for lower electronic states, magnetic ones included. The reference is a perfect supercell of 576 atoms with the same length along the line. Forces are under 0.02 eV/Å, at the k-point (¼, ¼, ¼). Charged cells have Kumagai and Oba's correction, with r²SCAN's static permittivity (a mean of 13.7), and the two cells are aligned by the potential at the atoms farthest from the cores. A charge counts only where our own test finds its carriers bound to the defect, and not spread through the cell or along a core. A carrier that only a hybrid's own relaxation would trap is missed.", "search": "At the core the learned potential PET-MAD made 56 relaxations, from unlike sites and from random leaps. At each charge of the main search another learned potential relaxed 36 starts. DFT relaxed 21 structures: the lowest of those and some sites picked for their strain or bonding, and at other charges its own lowest and some with a bond opened. The perfect crystal was searched likewise, with 9 in DFT.", "known_errors": "This kind of calculation missed its small check against measurements. In Si, r²SCAN binds neutral O 44% and neutral B 90% more strongly than measured, and neutral Au 53% more weakly, though measurements average over sites. A weaker check of sites, mostly against images of nitride alloys, passed with 9 of 10: in eight cases in GaN, AlN and diamond (four from one experiment) r²SCAN puts the solute on the observed side of the core, as its size alone would, and in GaN it picks the dislocation that gathers more Al, but not the one that gathers more Mg. Binding energies in other hosts, and the charge levels, are unchecked. In 15 repeats, a cell with 1.8 times the atoms changed r²SCAN's binding by 0.025 eV (3%) on average, and by up to 0.08 eV (20%) for a charged dopant in GaAs. In 5, a longer line changed it by 0.016 eV (1%) on average. In 29 random cases, two searches from different seeds, one twice as wide and neither with exchanges of atoms, gave main values within 0.05 eV in 25. For a vacancy and an interstitial in SiC they differed by 0.6 and 0.7 eV (19 and 66%). In 6 cases the energy at some charge differed by over 0.1 eV, so the other charges and the levels are less sure. On 67 bindings in 14 semiconductors, r²SCAN in VASP differed by 0.024 eV (2%) on average, and at most by 0.18 eV (43%), for Cu in InP. That leaves out five in which VASP ended in another spin state, and those in which it gave no value. In 58 tests of r²SCAN, PBEsol and RPBE on small cells, these settings gave forces within 0.5% of those at 600 eV with the default cores.", "charge": {"at_the_core": 0, "in_the_perfect_crystal": -2}, "binding_energy_eV": {"r²SCAN": 0.65, "HSE06": 0.82, "dielectric-dependent r²SCAN hybrid": 0.66}, "agreement": "All find attraction. They span 0.17 eV, or 24% of their mean size.", "by_charge": {"+3": {"r²SCAN at the core": "not calculated", "r²SCAN in the perfect crystal": "leaves holes in a band"}, "+2": {"r²SCAN at the core": "leaves holes in a band", "r²SCAN in the perfect crystal": "4 As at 2.35–2.38 Å, 0.0 μB, and metastable, as freeing carriers to a band gains 0.09 eV"}, "+1": {"r²SCAN at the core": "not calculated", "r²SCAN in the perfect crystal": "4 As at 2.36–2.38 Å, 1.0 μB"}, "0": {"r²SCAN at the core": "3 As + 3 Ga at 2.41–2.76 Å, 0.0 μB", "r²SCAN in the perfect crystal": "4 As at 2.36–2.37 Å, 0.0 μB", "binding_eV": {"r²SCAN": 1.08, "HSE06": 1.58}}, "−1": {"r²SCAN at the core": "4 As at 2.36–2.45 Å, 1.0 μB", "r²SCAN in the perfect crystal": "4 As at 2.36–2.37 Å, 1.0 μB", "binding_eV": {"r²SCAN": 0.64}}, "−2": {"r²SCAN at the core": "2 As + 2 Ga at 2.32–2.53 Å, 0.0 μB", "r²SCAN in the perfect crystal": "4 As at 2.35 Å, 0.0 μB", "binding_eV": {"r²SCAN": 0.68, "HSE06": 0.75}}}, "charge_levels": {"about": "Transitions between the charges that count, in eV above the perfect crystal's valence edge, so with no shallow, hydrogen-like ones. HSE06 has only the charges that r²SCAN makes stable in or near its gap, at the core or in the crystal. The core's are given only within the window in which the clean core stays neutral, as judged by the clean array's bands and by opening or forming a bond to trap two carriers, with like trials of one.", "r²SCAN": {"crystal's_gap": 0.96, "in_the_perfect_crystal": {"+1/0": 0.01, "0/−1": 0.12, "−1/−2": 0.4}, "window": [0.16, 0.72], "at_the_core": {"0/−2": 0.46}, "binding_eV_with_the_Fermi_level_at_the_window's_ends": [1.04, 0.68]}, "HSE06": {"crystal's_gap": 1.36, "in_the_perfect_crystal": {"0/−1": 0.12, "−1/−2": 0.49}, "window": [0.17, 1.08], "at_the_core": {"0/−2": 0.72}, "binding_eV_with_the_Fermi_level_at_the_window's_ends": [1.53, 0.75]}}, "by_place": {"about": "r²SCAN's binding at each unlike place that it relaxed, with the charge 0 there and in the perfect crystal.", "columns": ["x from the core's middle (Å)", "y", "the clean site's volume (% over the crystal's)", "nearest atoms", "binding (eV)"], "rows": [[0.4, 0.8, 16.6, "3 As + 3 Ga at 2.41–2.76 Å", 1.08], [-0.2, 0.9, 16.6, "2 As + 2 Ga at 2.29–2.39 Å", 0.91], [2.4, 0.8, -1.6, "3 As + 1 Ga at 2.31–2.40 Å", 0.76], [-3.3, 0.6, -1.1, "4 As at 2.36–2.44 Å", 0.74], [-1.5, 3.8, -6.4, "4 As at 2.34–2.36 Å", 0.73], [1.8, 4.0, -6.6, "4 As at 2.31–2.33 Å", 0.34], [-9.5, -9.4, 0.2, "4 As at 2.36–2.37 Å", 0.16, "between the dislocations"]]}, "structures_in_r²SCAN": {"about": "Of the main states. Atoms are given in Å from the guest, with z along the line, and at the core y normal to {111}. The crystal's nearest neighbours are 2.45 Å apart. A Löwdin charge depends on its basis, and suits only a comparison of the two places.", "clean_core": {"period_ang": 4.01, "in_8.02_ang_of_line": {"rings_of_3_4_5_or_7_atoms": {"5": 2, "7": 6}, "atoms_without_their_four_usual_neighbours": {"Ga bonded to 2 As and 1 Ga": 2, "Ga bonded to 3 As and 1 Ga": 2}}, "shortest_and_longest_bonds_ang": {"Ga–As": [2.38, 2.65], "Ga–Ga": [2.42, 2.42]}, "least_and_greatest_bond_angle_deg": [93, 143]}, "at_the_core": {"ang_from_the_core's_middle": 0.9, "side": "the extra half-plane's (compressed)", "clean_site's_Voronoi_volume_percent_over_the_crystal's": 16.6, "clean_site's_neighbours": {"As": 2, "Ga": 1}, "electron's_potential_energy_at_the_clean_site_over_the_far_atoms'_eV": -0.15, "nearest_atoms": "3 As + 3 Ga at 2.41–2.76 Å", "ang_off_its_site": 1.3, "host_atoms_that_moved_over_0.3_bonds": 0, "Lowdin_charge_e": 0.79, "moment_added_to_the_cell_muB": 0.0, "atoms": ["Cu 0.00 0.00 0.00", "As -0.81 2.26 0.21", "As -2.12 -0.96 0.82", "Ga 1.83 0.17 1.87", "As 2.48 -1.06 -0.14", "Ga 1.73 0.10 -2.11", "Ga -0.65 0.25 -2.67", "Ga 1.29 3.35 0.07", "Ga -3.67 -0.26 -1.08", "As 2.38 2.43 -1.92", "As 2.32 2.51 2.08", "Ga 1.93 -3.52 -0.40", "Ga -1.90 -3.40 1.19", "Ga -1.99 3.21 -1.67", "As -2.56 -1.07 -3.14", "Ga -1.98 3.10 2.19", "As -0.53 -4.20 -0.71"]}, "in_the_perfect_crystal": {"nearest_atoms": "4 As at 2.35 Å", "ang_off_its_site": 0.0, "host_atoms_that_moved_over_0.3_bonds": 0, "Lowdin_charge_e": 0.74, "moment_added_to_the_cell_muB": 0.0, "charge_correction_eV": 0.22, "atoms": ["Cu 0.00 0.00 0.00", "As 1.11 -0.79 -1.92", "As 1.11 -0.79 1.92", "As 0.00 2.35 0.00", "As -2.22 -0.78 0.00", "Ga 2.24 3.26 0.00", "Ga -3.45 -0.03 -1.94", "Ga -1.12 3.26 1.94", "Ga -1.12 3.26 -1.94", "Ga -3.45 -0.03 1.94", "Ga -2.33 -3.20 0.00", "Ga 0.05 -0.03 3.96", "Ga 0.05 -0.03 -3.96", "Ga 3.41 -0.03 2.02", "Ga 3.41 -0.03 -2.02", "Ga 1.17 -3.20 -2.02", "Ga 1.17 -3.20 2.02"]}}, "run_times": ["r²SCAN relaxation of the host alone in the dipole's cell, with a search for lower electronic states, in our DFT code (576 atoms): 45 s on one H200.", "a search of a defect's sites and shapes, with the learned potential PET-MAD, 2 runs (576 atoms): 145 to 294 s each on 16 vCPUs (AMD EPYC).", "r²SCAN relaxation of the defect in the dipole's cell, with a search for lower electronic states, in our DFT code, 21 runs (576 atoms): 67 to 139 s each on one H100.", "relaxations with a learned potential, and not DFT, 10 runs (576 atoms): 3 to 9 s each on one shared H100.", "r²SCAN relaxation of the host after the guest has left, in the dipole's cell, with a search for lower electronic states, in our DFT code (576 atoms): 55 s on one H100.", "HSE06 single point of the defect in the dipole's cell, with a search for lower electronic states, in our DFT code, 3 runs (576 atoms): 124 to 135 s each on one H100.", "HSE06 single point of the host alone in the dipole's cell, with a search for lower electronic states, in our DFT code (576 atoms): 92 s on one H200.", "r²SCAN relaxation of carriers that the clean core traps, in the dipole's cell, with a search for lower electronic states, in our DFT code, 5 runs (576 atoms): 67 to 129 s each on one H100.", "r²SCAN relaxation of carriers that the clean core traps, in the dipole's cell, with a search for lower electronic states, in our DFT code (576 atoms): 73 s on one H200.", "dielectric-dependent r²SCAN hybrid single point of the defect in the dipole's cell, with a search for lower electronic states, in our DFT code (576 atoms): 150 s on one H100.", "dielectric-dependent r²SCAN hybrid single point of the host alone in the dipole's cell, with a search for lower electronic states, in our DFT code (576 atoms): 111 s on one H200.", "r²SCAN relaxation of the host alone in the perfect supercell, with a search for lower electronic states, in our DFT code (576 atoms): 41 s on one H100.", "r²SCAN relaxation of the defect in the perfect supercell, with a search for lower electronic states, in our DFT code, 9 runs (576 atoms): 66 to 208 s each on one H100.", "HSE06 single point of the defect in the perfect supercell, with a search for lower electronic states, in our DFT code, 5 runs (576 atoms): 123 to 759 s each on one H100.", "HSE06 single point of the host alone in the perfect supercell, with a search for lower electronic states, in our DFT code (576 atoms): 87 s on one H200.", "dielectric-dependent r²SCAN hybrid single point of the defect in the perfect supercell, with a search for lower electronic states, in our DFT code (576 atoms): 148 s on one H100.", "dielectric-dependent r²SCAN hybrid single point of the host alone in the perfect supercell, with a search for lower electronic states, in our DFT code (576 atoms): 114 s on one H200."]}